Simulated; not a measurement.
{"formula": "LiAgSnCl4", "space_group": "Imma", "property": "spin–orbit splittings at the band edges", "method": {"name": "r²SCAN with spin–orbit coupling", "program": "dft", "known_error": "In our tests on 11 semiconductors with no atom heavier than tellurium, r²SCAN's split-off energies were typically 5% under the measured ones (in Carrier and Wei, arXiv:cond-mat/0403409), while its gaps are usually too narrow, and its spin splittings have had only one test against measurement (Sakano et al., arXiv:1205.3005)."}, "notes": ["The bands, and so the gap, were made self-consistent with spin–orbit coupling, with no atom moved.", "The crystal has an inversion, which with time reversal keeps every level twofold, so no band's spins are split.", "Coordinates of k are in the reciprocal axes of the conventional cell.", "The remaining notes are on the crystal's structure and ground state.", "r²SCAN+rVV10 puts Cu's and Ag's filled d levels too high, so such a compound's gap is typically 1 to 2 eV too narrow, and can close."], "values": {"r²SCAN_gap_without_the_coupling_eV": 3.28, "r²SCAN_gap_with_the_coupling_eV": 3.24, "valence_top_at": "zone-boundary point k = (0, 0, 1)", "conduction_bottom_at": "Γ", "valence_spin_splitting_meV": 0, "valence_spin_splitting_coefficient_α_eV_Å": 0, "conduction_spin_splitting_meV": 0, "conduction_spin_splitting_coefficient_α_eV_Å": 0}, "structure": {"cell": {"a": 7.73, "b": 8.05, "c": 11.094}, "sites": [["Li", "4e", 0, 0.25, 0.6401], ["Ag", "4c", 0.25, 0.25, 0.25], ["Sn", "4a", 0, 0, 0], ["Cl", "8h", 0, 0.0076, 0.254], ["Cl", "8i", 0.2404, 0.25, 0.5034]], "relaxed_in": "r²SCAN+rVV10", "starting_structure": "a calculated one from the Alexandria database"}, "ground_state": {"method": "r²SCAN+rVV10", "program": "dft", "energy_above_hull_meV_per_atom": 63, "magnetic_order": "none"}, "notes_on_the_results": {"notes": ["Without the coupling, neither edge is a threefold level that lies clear of the other bands, so no split-off energy is given."]}, "run_times": {"this_property": ["r²SCAN single point, 2 runs (14 atoms): 11 s (3×3×3 k-mesh) and 31 s (5×5×5 k-mesh) on 4 vCPUs (Intel Xeon).", "r²SCAN single point with band energies (14 atoms, 3×3×3 k-mesh, bands at 46 k-points): 10 s on 16 vCPUs (Intel Xeon).", "r²SCAN single point with band energies, 2 runs (14 atoms, 3×3×3 k-mesh): 19 s (bands at 15 k-points) and 20 s (bands at 28 k-points) on 4 vCPUs (Intel Xeon).", "r²SCAN+SOC single point with band energies (14 atoms, 3×3×3 k-mesh, with a search for the band edges over many further k-points): 13 s on 16 vCPUs (Intel Xeon).", "Together these used 12 vCPU-minutes."]}}